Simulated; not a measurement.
{"film": "amorphous In–Zn oxide (In:Zn = 1:2)", "defect": "one H in an oxygen vacancy", "method": "Plane-wave PAW DFT in our DFT code, at the one k-point (¼, ¼, ¼) and at the film's own fixed lattice. r²SCAN found the structures, with the middle of a smooth cutoff at 330 eV in the searches and then at 540 eV. HSE06, DD-PBE0 and HISS are single points at those structures, at 510 eV. DD-PBE0 has 1/ε∞ = 0.249 of exact exchange, by the film's calculated ε∞, and HISS is a double range-separated hybrid. An even number of electrons was relaxed without spin, and then tested for a lower magnetic state in r²SCAN, but in the hybrids only at saddles with a narrow gap. \"HSE06, relaxed\" is no single point, but has each structure converged again in HSE06. At each charge DFT relaxed starting structures about the site, and for a full shell that stayed there a learned potential proposed more. The lowest form at the site was taken, which needn't be the lowest in the cell. Where hops were searched, it then settled, step by step, into any lower minimum that it reaches with its electrons kept, either over less than 0.2 eV or, if that minimum is no hop away, by a way no higher than its lowest hop. Values are for the settled form unless they say otherwise. Only forms with the H on metal were searched, and a hydroxyl beside trapped electrons may lie lower. Further electrons count as the defect's if a metal within 4.2 Å of the H has a good share of them, so their trap may be a new bond beside it. Some starts at −1 moved metals or an O by 1 to 3 Å to make room for one, and how fast such a form arises is unknown. The learned potential followed up only the first round of those starts, and only where that gave a new or lower form. A formation energy has the Fermi level at the conduction edge, counts O from ½O₂ and H from ½H₂ at rest, and has Kumagai and Oba's correction for a charge's images. A level (q/q′) is the Fermi level at which those charges tie. Levels are counted from the same method's conduction edge in the perfect cell, with its atoms at rest, so a negative one is in the gap and a positive one in the band. A hop moves an O or H by over 1.5 Å to another site, or changes what an H is bonded to. It keeps any trapped electrons at every minimum and saddle on its way, and in r²SCAN has a barrier back of at least 0.15 eV. Its barrier is r²SCAN's highest saddle over the start, with no zero-point energy or correction for images. Where it has several, those within 0.1 eV of that one were tested too, and some lower ones, as where its prefactor is large. Its rate adds the waiting time over any of them that lengthens the wait by a quarter or more in some method. An untested one may still be the slowest. A rate is along that one way, and counts no time in any minimum but the start. A hop's end may fall further. A single hop may be undone, so these aren't the activation energies of diffusion. Rates are from harmonic transition-state theory with quantum modes and no thermal expansion, times Skodje and Truhlar's tunnelling factor for a parabolic barrier. A prefactor is one saddle's rate divided by exp(−barrier/kT), so it includes the zero-point energy, which the barrier leaves out. Every method's rate has r²SCAN's prefactor, in which any other mode within 15 cm⁻¹ of zero counts as 15. A site that has no such form, as one that traps nothing, has no value. A hop is a site's lowest of its sort in r²SCAN, even where the defect would sooner ionise. A site has no value where none of that sort was converged, and may have none where its search suggests a lower one, so those that have one needn't be typical. Nor has it one in a method in which the hop is shallow, with a filled level at its start or a counted saddle over the conduction edge or within 0.3 eV of it. Two sites of a cell that give the same values, as where they lead to one form, count once. Each quantity is over the sites that have it in all the methods shown, and a method that lacks over a fifth of its sites isn't shown. Sites are grouped by the metals about the vacant site, the hydroxyl's O or the hydride, and for a level about the O that was taken out.", "film's_making": "The film is modelled by 7 cubic, periodic and stoichiometric cells of 156 atoms, with no surface and no hydrogen of their own. A learned potential cooled each from a melt, at 10 K/ps from 1,900 to 700 K, at no pressure. 1 more of this film's cells was dropped for beginning to crystallise. r²SCAN relaxed the cells to zero pressure, though a cube keeps a shear stress of about 1 GPa, and aged them: it put a vacancy (neutral, and +2) or a proton at each O, or a hydride beside each metal atom, relaxed, undid that and relaxed again, and kept any form that was over 0.04 eV lower with no O–O or metal–metal bond. A wider search can still find lower ones. A sputtered or ALD film isn't made so, and its structure may differ.", "known_errors": {"levels": "At 34 sites r²SCAN's search was repeated with twice the effort and another seed. Of their 60 forms, 49 kept their energy within 0.05 eV. Seven came out lower, by up to 0.4 eV (about 30% of r²SCAN's gap), and four higher, by up to 0.75. Forms in five compositions were relaxed again in cells eight times as large, in r²SCAN at the lower cutoff and with no new search. Some bare vacancies then gave their electrons to the band, and fell by 0.4 to 1.5 eV (30% of r²SCAN's gap or more), so the small cell can hold forms that a film wouldn't. They were all three neutral ones whose filled level lay within 0.3 eV of the conduction edge, three of 13 from there to 0.7, and seven of nine at +1 within 0.6, but none of 13 deeper forms. With electrons kept at the defect, 39 levels moved by 0.05 eV (root mean square; 4% of that gap), and 81 formation energies by 0.06, but 20 others, in which more than five atoms move over 0.5 Å, by 0.18 (15%). At the same structures, 16 r²SCAN levels differed in VASP by 0.04 eV, and 40 formation energies by 0.07 (root mean squares; 3 and 5% of the gap). From each method's conduction edge, 29 levels lay on average 0.57 eV higher in r²SCAN than in the RPA with G₀W₀'s edge, and 0.40 higher in HSE06 (19 and 14% of G₀W₀'s gap). DD-PBE0's and HISS's differed from the RPA's by 2 and 5% of it (root mean squares), though their gaps are 17% wider. Those tests were made before starts that rearrange the film were added at −1. With about twice the starts, that form's energy then stayed within 0.05 eV at 11 of 16 sites, fell at two, by up to 0.7 eV (about half of r²SCAN's gap), and rose at three, by up to 0.5. In cells eight times as large, 20 forms with two electrons trapped beside one H were relaxed again too. Five of the nine whose filled level lay over r²SCAN's conduction edge or within 0.3 eV of it gave them to the band, but none of 11 deeper ones. With their electrons kept, their levels moved by 0.05 eV (root mean square; 3% of r²SCAN's gap). ", "hops": "At 34 sites r²SCAN's search was repeated with twice the effort and another seed. Of their 50 lowest barriers, 37 stayed within 0.05 eV. The rest moved by a median of 24%, and three several-fold, mostly as the defect began in another form. At the full cutoff and with opposite finite differences, 12 hops' r²SCAN prefactors moved by 0.08 of a decade (root mean square; 20%), but the harmonic approximation itself wasn't tested. Converged again in cells eight times as large, in r²SCAN at the lower cutoff, 61 barriers moved by 0.10 eV (root mean square; 12% of their mean), and most where the defect rearranges the film widely. Nine more had saddles whose filled level lay over r²SCAN's conduction edge or within 0.3 eV of it, and at least four of those ionised. Even with their electrons kept at the defect, the nine fell by 25% on average (17% in HSE06 at those structures), and two by over 75%. At the same structures, 31 r²SCAN barriers differed in VASP by 0.05 eV (root mean square; 6%). Against the RPA at the same structures, 36 barriers of defects with H were on average 12% lower in r²SCAN, and 7 to 8% in HSE06 and DD-PBE0, while HISS's scattered by 12%. For 24 of bare vacancies, the root mean square difference was 5% in HSE06 and DD-PBE0, 10% in r²SCAN and 14% in HISS."}, "lab_check": {"levels": "We found no measured thermodynamic level or formation energy of this defect in an amorphous film, so those and their trends with composition are unchecked. In crystalline ZnO, r²SCAN makes H on an O site a shallow donor, as is observed. Five of hydrogen's harmonic wavenumbers in crystalline ZnO and In₂O₃ were 5.3% from measured ones in r²SCAN (root mean square, with the stretches' anharmonicity taken out), which just misses our bar of 5%. This defect's two were 8% low and 5% high. HSE06's gap of amorphous InGaZnO₄ is 21% under measured ones, and DD-PBE0's and HISS's are 8 to 9% over.", "hops": "We found no measured barrier or rate that is known to be this defect's, so these values are unchecked. Models of films' anneals and transistors' drift that were built on like calculations have missed their tests against measurements."}, "density_g/cm³": 6.17, "sites": "21 in 7 cells, each chosen at random, apart from its cell's others", "of_which_are_in_a_lower_form_of_their_cell,_to_which_the_defect_led,_and_needn't_be_typical": 3, "mean_gap_eV": {"r²SCAN": 0.95, "HSE06": 2.05, "DD-PBE0": 2.73, "HISS": 2.95, "HSE06, relaxed": 2.11}, "sites_that_trap_no_further_electrons_in_r²SCAN,_which_alone_searched_them": 0, "other_sites_by_their_stable_charge_at_the_conduction_edge,_before_any_hop": {"r²SCAN": {"+1": 21}, "HSE06": {"+1": 21}, "DD-PBE0": {"+1": 21}, "HISS": {"+1": 21}, "HSE06, relaxed": {"+1": 21}}, "sites_whose_lowest_way_out_found_in_r²SCAN_is_to_ionise,_by_charge": {"+1": 1}, "the level (+1/−1) from the conduction edge, in eV": {"sites": 21, "mean": {"r²SCAN": 1.1, "HSE06": 0.92, "HISS": 0.66, "HSE06, relaxed": 0.88}, "standard_deviation": {"r²SCAN": 0.2, "HSE06": 0.2, "DD-PBE0": 0.2, "HISS": 0.22, "HSE06, relaxed": 0.2}, "least": {"HSE06": 0.46, "DD-PBE0": 0.16, "HISS": 0.22, "HSE06, relaxed": 0.42}, "most": {"r²SCAN": 1.39, "HSE06": 1.28, "DD-PBE0": 0.99, "HISS": 1.08, "HSE06, relaxed": 1.23}, "HSE06's_mean_by_the_metals": {"In2Zn2": "0.90 at 6 sites", "InZn3": "0.87 at 5 sites", "Zn4": "1.07 at 3 sites"}, "note": "At 17 of those 21 sites it rests on a form that is shallow in r²SCAN, with a filled level over the conduction edge or within 0.3 eV of it, and half or more of such forms ionised in a larger cell."}, "the level (+1/−1) from the conduction edge once each charge has made the most downhill of its lowest few hops, if any, in eV": {"sites": 20, "mean": {"r²SCAN": 1.13, "HSE06": 0.96, "DD-PBE0": 0.67, "HISS": 0.69, "HSE06, relaxed": 0.92}, "standard_deviation": {"r²SCAN": 0.16, "HSE06": 0.17, "DD-PBE0": 0.17, "HISS": 0.2, "HSE06, relaxed": 0.17}, "least": {"HSE06": 0.66, "DD-PBE0": 0.36, "HISS": 0.37, "HSE06, relaxed": 0.61}, "most": {"r²SCAN": 1.39, "HSE06": 1.28, "DD-PBE0": 0.99, "HISS": 1.08, "HSE06, relaxed": 1.23}, "HSE06's_mean_by_the_metals": {"In2Zn2": "0.95 at 6 sites", "InZn3": "0.92 at 5 sites"}, "note": "At 16 of those 20 sites it rests on a form that is shallow in r²SCAN, with a filled level over the conduction edge or within 0.3 eV of it, and half or more of such forms ionised in a larger cell."}, "the formation energy at charge +1, in eV": {"sites": 21, "mean": {"r²SCAN": 2.54, "HSE06": 2.56, "DD-PBE0": 2.86, "HISS": 3.14, "HSE06, relaxed": 2.59}, "standard_deviation": {"r²SCAN": 0.28, "HSE06": 0.27, "DD-PBE0": 0.27, "HISS": 0.3, "HSE06, relaxed": 0.27}, "least": {"r²SCAN": 2.07, "HSE06": 2.1, "DD-PBE0": 2.41, "HISS": 2.68, "HSE06, relaxed": 2.17}, "most": {"r²SCAN": 3.02, "HSE06": 3.0, "DD-PBE0": 3.3, "HISS": 3.59, "HSE06, relaxed": 3.01}, "HSE06's_mean_by_the_metals": {"In2Zn2": "2.75 at 6 sites", "InZn3": "2.36 at 5 sites", "Zn4": "2.66 at 3 sites"}}, "the formation energy at charge −1, in eV": {"sites": 21, "mean": {"r²SCAN": 4.74, "HSE06": 4.4, "DD-PBE0": 4.11, "HISS": 4.46, "HSE06, relaxed": 4.35}, "standard_deviation": {"r²SCAN": 0.39, "HSE06": 0.42, "DD-PBE0": 0.42, "HISS": 0.47}, "least": {"r²SCAN": 3.85, "HSE06": 3.46, "DD-PBE0": 3.18, "HISS": 3.51, "HSE06, relaxed": 3.42}, "most": {"r²SCAN": 5.27, "HSE06": 5.07, "DD-PBE0": 4.8, "HISS": 5.24, "HSE06, relaxed": 5.01}, "HSE06's_mean_by_the_metals": {"In2Zn2": "4.56 at 6 sites", "InZn3": "4.11 at 5 sites", "Zn4": "4.80 at 3 sites"}, "note": "At 17 of those 21 sites it rests on a form that is shallow in r²SCAN, with a filled level over the conduction edge or within 0.3 eV of it, and half or more of such forms ionised in a larger cell."}, "the trapped electrons' Kohn–Sham level, where it's the highest filled one, at charge −1, from the conduction edge, in eV": {"sites": 20, "mean": {"r²SCAN": 0.12, "DD-PBE0": -1.04, "HISS": -0.85, "HSE06, relaxed": -0.54}, "standard_deviation": {"r²SCAN": 0.32, "HSE06": 0.43, "DD-PBE0": 0.45, "HISS": 0.53}, "least": {"r²SCAN": -0.49, "HSE06": -1.23, "DD-PBE0": -1.88, "HISS": -1.85, "HSE06, relaxed": -1.24}, "most": {"r²SCAN": 0.52, "HSE06": 0.2, "DD-PBE0": -0.39, "HISS": -0.08, "HSE06, relaxed": -0.07}, "HSE06's_mean_by_the_metals": {"In2Zn2": "-0.15 at 6 sites", "InZn3": "-0.49 at 5 sites", "Zn4": "-0.69 at 3 sites"}, "note": "It leaves out any site whose level is buried in the valence band in one of these methods, and so may be too shallow. At 17 of those 20 sites it rests on a form that is shallow in r²SCAN, with a filled level over the conduction edge or within 0.3 eV of it, and half or more of such forms ionised in a larger cell."}, "the energy of filling the same site's vacancy from H₂, from charge 0 to +1, for each H and with electrons at the conduction edge, in eV": {"sites": 17, "mean": {"r²SCAN": -0.81, "DD-PBE0": -0.3, "HISS": -0.45, "HSE06, relaxed": -0.55}, "standard_deviation": {"r²SCAN": 0.33, "HSE06": 0.35, "DD-PBE0": 0.36, "HISS": 0.39, "HSE06, relaxed": 0.35}, "least": {"r²SCAN": -1.59, "HSE06": -1.41, "DD-PBE0": -1.13, "HISS": -1.38, "HSE06, relaxed": -1.37}, "most": {"r²SCAN": -0.2, "HSE06": 0.06, "DD-PBE0": 0.36, "HISS": 0.24, "HSE06, relaxed": 0.11}, "HSE06's_mean_by_the_metals": {"In2Zn2": "-0.57 at 6 sites", "InZn3": "-0.56 at 4 sites"}}, "the energy of filling the same site's vacancy from H₂, from charge +2 to +1, for each H and with electrons at the conduction edge, in eV": {"sites": 17, "mean": {"r²SCAN": -0.05, "HSE06": -0.24, "DD-PBE0": -0.55, "HISS": -0.72, "HSE06, relaxed": -0.27}, "standard_deviation": {"r²SCAN": 0.4, "HSE06": 0.43, "DD-PBE0": 0.43, "HISS": 0.49, "HSE06, relaxed": 0.43}, "least": {"r²SCAN": -0.85, "HSE06": -1.0, "DD-PBE0": -1.31, "HISS": -1.43, "HSE06, relaxed": -1.03}, "HSE06's_mean_by_the_metals": {"In2Zn2": "-0.16 at 5 sites", "InZn3": "-0.29 at 4 sites"}}, "the barrier of the lowest hop found at charge +1 (from H on metal to a hydroxyl), in eV": {"sites": 20, "mean": {"r²SCAN": 1.25, "HSE06": 1.3, "DD-PBE0": 1.31, "HISS": 1.51, "HSE06, relaxed": 1.3}, "standard_deviation": {"r²SCAN": 0.47, "HSE06": 0.48, "DD-PBE0": 0.48, "HISS": 0.51, "HSE06, relaxed": 0.47}, "most": {"r²SCAN": 2.45, "HSE06": 2.54, "DD-PBE0": 2.56, "HISS": 2.9, "HSE06, relaxed": 2.54}, "HSE06's_mean_by_the_metals": {"In2Zn2": "1.37 at 5 sites", "InZn3": "1.06 at 5 sites", "Zn4": "1.22 at 3 sites"}, "note": "In r²SCAN the defect would probably ionise first at 1 of them."}, "log10 of the rate per second of the lowest hop found at charge +1 (from H on metal to a hydroxyl), at 100 °C": {"sites": 20, "mean": {"r²SCAN": -2.4, "HSE06": -3.0, "DD-PBE0": -3.2, "HISS": -5.9, "HSE06, relaxed": -3.1}, "standard_deviation": {"r²SCAN": 6.2, "HSE06": 6.3, "DD-PBE0": 6.3, "HISS": 6.7, "HSE06, relaxed": 6.2}}, "log10 of the rate per second of the lowest hop found at charge +1 (from H on metal to a hydroxyl), at 250 °C": {"sites": 20, "mean": {"r²SCAN": 2.0, "HSE06": 1.6, "DD-PBE0": 1.5, "HISS": -0.5, "HSE06, relaxed": 1.6}, "standard_deviation": {"r²SCAN": 4.4, "HSE06": 4.4, "DD-PBE0": 4.5, "HISS": 4.7, "HSE06, relaxed": 4.4}}, "log10 of the rate per second of the lowest hop found at charge +1 (from H on metal to a hydroxyl), at 400 °C": {"sites": 20, "mean": {"r²SCAN": 4.5, "HSE06": 4.2, "DD-PBE0": 4.1, "HISS": 2.6, "HSE06, relaxed": 4.2}, "standard_deviation": {"r²SCAN": 3.4, "HSE06": 3.4, "DD-PBE0": 3.4, "HISS": 3.6, "HSE06, relaxed": 3.4}}, "the barrier of the lowest hop found at charge +1 (H moves among the metals), in eV": {"sites": 19, "mean": {"r²SCAN": 1.59, "HSE06": 1.63, "DD-PBE0": 1.64, "HISS": 1.72, "HSE06, relaxed": 1.63}, "standard_deviation": {"HISS": 0.78, "HSE06, relaxed": 0.7}, "least": {"r²SCAN": 0.29, "HSE06": 0.38, "DD-PBE0": 0.37, "HISS": 0.35, "HSE06, relaxed": 0.37}, "most": {"r²SCAN": 2.92, "HSE06": 2.99, "DD-PBE0": 2.99, "HISS": 3.11, "HSE06, relaxed": 2.99}, "HSE06's_mean_by_the_metals": {"In2Zn2": "1.59 at 5 sites", "InZn3": "1.57 at 5 sites", "Zn4": "2.08 at 3 sites"}, "note": "In r²SCAN the defect would probably ionise first at 1 of them."}, "log10 of the rate per second of the lowest hop found at charge +1 (H moves among the metals), at 100 °C": {"sites": 19, "mean": {"r²SCAN": -7.9, "HSE06": -8.5, "DD-PBE0": -8.5, "HISS": -9.6, "HSE06, relaxed": -8.4}, "standard_deviation": {"r²SCAN": 8.8, "HSE06": 9.2, "DD-PBE0": 9.2, "HISS": 10.0, "HSE06, relaxed": 9.1}}, "log10 of the rate per second of the lowest hop found at charge +1 (H moves among the metals), at 250 °C": {"sites": 19, "mean": {"r²SCAN": -1.7, "HSE06": -2.1, "DD-PBE0": -2.2, "HISS": -3.0, "HSE06, relaxed": -2.1}, "standard_deviation": {"r²SCAN": 6.2, "HSE06": 6.4, "DD-PBE0": 6.5, "HISS": 7.0, "HSE06, relaxed": 6.4}}, "log10 of the rate per second of the lowest hop found at charge +1 (H moves among the metals), at 400 °C": {"sites": 19, "mean": {"r²SCAN": 1.7, "HSE06": 1.4, "DD-PBE0": 1.3, "HISS": 0.7, "HSE06, relaxed": 1.4}, "standard_deviation": {"r²SCAN": 4.8, "HSE06": 4.9, "DD-PBE0": 5.0, "HISS": 5.4, "HSE06, relaxed": 4.9}}}